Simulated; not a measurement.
{"formula": "Rb3KAg2Sb2", "space_group": "Pm", "property": "effective masses", "method": {"name": "r²SCAN+rVV10 without spin–orbit coupling or phonons, as the bare bands' conductivity masses, averaged over each edge's carriers at 300 K", "program": "The DFT code and BoltzTraP2 26.3.1", "known_error": "We have no test on bands as narrow as its holes', whose masses depend strongly on the functional, and whose real carriers often hop as small polarons, while in our tests the electrons' masses of 12 semiconductors were 8% off HSE06's."}, "notes": ["A carrier's mass is the harmonic mean over directions.", "The distance to the next band is the least at one k-point, among the states within 0.1 eV of the edge.", "Spin–orbit coupling on its heavy atoms can change the masses markedly.", "Coordinates of k are in the reciprocal axes of the conventional cell.", "The remaining notes are on the crystal's structure and ground state.", "The gap in r²SCAN+rVV10 is typically 20 to 30% too narrow, by our tests."], "structure": {"cell": {"a": 6.672, "b": 6.372, "c": 6.99, "beta": 104.3}, "sites": [["Rb", "1a", 0, 0, 0], ["Rb", "1a", 0.3501, 0, 0.6661], ["Rb", "1b", 0.0669, 0.5, 0.3547], ["K", "1b", 0.7202, 0.5, 0.6869], ["Ag", "2c", 0.5327, 0.249, 0.1811], ["Sb", "1a", 0.7885, 0, 0.4436], ["Sb", "1b", 0.2852, 0.5, 0.9138]], "relaxed_in": "r²SCAN+rVV10", "starting_structure": "a calculated one from the Open Quantum Materials Database"}, "values": {"electron_mass_mₑ": 0.43, "electron_masses_by_direction_mₑ": {"along b": 0.23, "at 6° from [10−1]": 0.66, "at 4° from [101]": 0.91}, "electron_density_of_states_mass_mₑ": 0.51, "effective_density_of_conduction_states_at_300_K_per_cm3": 9e+18, "conduction_bottom_at": "Γ", "distance_to_the_next_conduction_band_eV": 0.24, "hole_mass_mₑ": 3.1, "hole_masses_by_direction_mₑ": {"at 10° from [101]": 2.5, "along b": 2.7, "at 12° from [10−1]": 5.2}, "hole_density_of_states_mass_mₑ": 4.9, "effective_density_of_valence_states_at_300_K_per_cm3": 2.7e+20, "valence_top_at": "zone-boundary point k = (0.5, 0, −0.5)", "distance_to_the_next_valence_band_eV": 0.11}, "ground_state": {"method": "r²SCAN+rVV10", "program": "dft", "energy_above_hull_meV_per_atom": 3, "magnetic_order": "none"}, "run_times": {"this_property": ["r²SCAN+rVV10 single point with band energies, 6 runs (8 atoms, 36 k-points): from 7 s (bands at 60 k-points) to 28 s (bands at 293 k-points) on 16 vCPUs, summing to 1.7 min.", "BoltzTraP2, band interpolation and Boltzmann transport (8 atoms, 6 bands, 806 irreducible k-points): 29 s on 4 vCPUs (Intel Xeon).", "Together these used 29 vCPU-minutes."]}}